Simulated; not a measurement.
{"formula": "KCr(C2O4)2·2H2O", "space_group": "C2/m", "property": "lattice thermal conductivity", "of": {"temperature_K": 300}, "method": {"name": "the phonons' Boltzmann equation with three-phonon, four-phonon and isotope scattering but none by spins, and wave-like tunnelling between branches, on forces from r²SCAN+U", "program": "The DFT code, phono3py 4.13 and FourPhonon 1.3, with our own scripts for the force constants", "known_error": "In our tests near 300 K, some in PBEsol, crystals that were too anharmonic for this method or had imaginary modes came out at 0.3 to 4 times the measured value."}, "notes": ["The forces are those of the ferromagnetic state that was calculated, at 0 K. Heat that the spins carry is left out, and so is their scattering of phonons. That scattering would lower the lattice's part, above all where the spins are disordered. In our test at 300 K, MnF₂, MnO and MnTe, and NiO and Fe₂O₃ with a U, came out at 0.7 to 1.4 times their measured conductivities, but Cr₂O₃ at 3.4 times.", "An element's sites are numbered in the order in which the structure lists them.", "Wavevectors q are in the reciprocal axes of the conventional cell.", "The remaining notes are on the crystal's structure and ground state.", "In our tests on oxides, the gap in r²SCAN with a U missed measured ones by 0.5 eV on average, and was about as often too wide as too narrow.", "r²SCAN+U can choose the wrong magnetic order, or give one to a crystal that really has none."], "caution": "Some of these results are doubtful; see the notes after them.", "structure": {"cell": {"a": 6.593, "b": 7.164, "c": 9.932, "beta": 91.36}, "sites": [["K", "2a", 0, 0, 0], ["Cr", "2d", 0, 0.5, 0.5], ["H", "8j", 0.1503, 0.1129, 0.4013], ["C", "8j", 0.1298, 0.3915, 0.2466], ["O", "4i", 0.2085, 0, 0.4449], ["O", "8j", 0.0624, 0.3194, 0.3574], ["O", "8j", 0.1907, 0.3032, 0.1512]], "relaxed_in": "r²SCAN+U (U = 1 eV on Cr)", "starting_structure": "a measured one from the Crystallography Open Database"}, "values": {"conductivity_W_per_m_K": null}, "ground_state": {"method": "r²SCAN+U", "program": "dft", "energy_above_hull_meV_per_atom": 54, "magnetic_order": "ferromagnetic", "kind_of_order_is_decided_in_this_method": false}, "notes_on_the_results": {"notes": ["The conductivity isn't settled, since the calculation gives its phonons a mean width of 9.8% of their frequencies, which is too wide for the method, whose limit is 8%. That width may be the method's error, since the crystal has stiff bonds, with phonons up to 3282 cm⁻¹, and where such bonds swing, as in a molecular ion, this method can overstate four-phonon scattering. Without four-phonon scattering, whose calculated rates are unsure once they are so high, the mean width would be 3.4%. The fitted force constants give no imaginary phonon.", "The solution itself came to 0.85 W/(m K), as a mean over directions. That and the figures below may be far off, and count as no values. In our tests, crystals that were too anharmonic mostly came out at 0.4 to 0.9 times their measured conductivities, but CuI at 4 times. The force constants were fitted to the forces in 70 randomly displaced supercells, with Born charges found by perturbation theory with PBEsol+U, on the crystal as relaxed in that, with a U of 2.8 eV on Cr.", "By direction, the solution came to 0.75 W/(m K) along a, 0.98 along b and 0.83 along c, and its principal values are 0.60, 0.98 and 0.98. The lowest lies 38° from the normal to b and c.", "The heat capacity is 1.91 MJ/(m³ K). In displacements as large as classical thermal motion's, the cubic forces are 15% of the harmonic ones. The strongest bonds set that figure, which says little of a loosely held atom. Over all the modes, most of which carry little heat, the phonons' widths are on average 9.8% of their frequencies, and would be 3.4% without four-phonon scattering. Four-phonon collisions make 33% of the scattering of those that carry the heat.", "Half of the heat is carried by phonons below 45 cm⁻¹, and nine tenths below 258, in a spectrum that reaches 3282 and whose widest gap runs from 1787 to 3162. Half is carried by free paths of over 4.2 nm, in modes that hold 1.3% of the heat capacity. Half is carried by phonons that are faster than 2.0 km/s, and half by those that live longer than 1.9 ps. These medians follow whichever modes still carry the heat, so more scattering can raise them.", "By frequency, in steps of 50 cm⁻¹ from zero, the shares of the heat are 57, 24, 4, 3, 1, 2, 1, 0, 2 and 0%, with 5% above 500. By branch, counted from the lowest at each wavevector, the first 6 carry 23, 26, 19, 4, 5 and 3%, and the other 54 together 19%.", "These are the 8 modes with the largest shares of the heat on this mesh of 350 wavevectors, each with its number of equivalent wavevectors, its frequency, speed and lifetime, and their joint share: branch 3 at q = (1/7, 0, 0), ×2, 30 cm⁻¹, 4.0 km/s, 8.1 ps, 4.4%; branch 3 at q = (0, 0, 1/5), ×2, 32 cm⁻¹, 4.9 km/s, 4.8 ps, 3.6%; branch 2 at q = (1/7, 1/5, 0), ×4, 32 cm⁻¹, 3.2 km/s, 4.5 ps, 3.2%; branch 2 at q = (0, 1/5, 1/5), ×4, 34 cm⁻¹, 3.1 km/s, 4.5 ps, 3.1%; branch 2 at q = (1/7, 0, 0), ×2, 19 cm⁻¹, 3.0 km/s, 8.7 ps, 2.7%; branch 1 at q = (1/7, 0, 0), ×2, 17 cm⁻¹, 2.3 km/s, 15 ps, 2.7%; branch 2 at q = (1/7, 0, −1/5), ×2, 26 cm⁻¹, 2.4 km/s, 11 ps, 1.9%; branch 1 at q = (1/7, 0, 1/5), ×2, 23 cm⁻¹, 3.3 km/s, 5.1 ps, 1.6%. The modes nearest Γ also stand for the longer waves that the mesh misses, so their shares, and those of the lowest frequencies, depend on the mesh. The four-phonon rates are sampled at random, so the lifetime and share of a mode that is scattered mostly that way can be far off.", "It would be 49% higher without four-phonon scattering, the same with one isotope of each element, and the same by relaxation times. Tunnelling between modes gives 43% of it, or 0.37 W/(m K), which is left out of the shares of the heat above. Our own correction for the longest sound waves, which phono3py's mesh samples poorly, gives 8% of the conductivity. In grains of 100 nm, whose walls scatter every phonon, it is 0.81 W/(m K), or 95% as much. That includes 0.37 W/(m K) of tunnelling, which was calculated again with the walls' scattering added to the modes' widths. Of the heat in those grains, tunnelling aside, half is carried below 49 cm⁻¹ and nine tenths below 280, and the lowest three branches carry 66%. With tunnelling, the conductivity within such a grain is 0.69 W/(m K) along a, 0.95 along b and 0.79 along c. Tunnelling isn't calculated again for the mean values without four-phonon scattering and with one isotope of each element, but is held at 0.37 W/(m K).", "By the fitted force constants, the lowest optical mode at Γ is 64 cm⁻¹, moving the atoms mostly along b, with 79% of its kinetic energy on O (53% on O3 and 18% on O2) and 20% on C; and the lowest mode of the waves that double the cell, at q = (0, 0, 1/2), is 27 cm⁻¹, moving the atoms mostly along a, with 58% of its kinetic energy on O (29% on O2 and 15% on O1), 25% on Cr and 15% on C. Under 40 cm⁻¹ the fit can be off by tens of cm⁻¹, and can hide a weak instability. A mode can be low because its atoms are heavy, so these shares needn't show which atom is held most loosely.", "At 300 K its phonons are strongly damped. Heat then also shifts their frequencies, which is left out, and can change the value by a third or more. The widths and the four-phonon share may be too high, and the conductivity too low, since the crystal has stiff bonds, with phonons up to 3282 cm⁻¹, and where such bonds swing, as in a molecular ion, this method can overstate four-phonon scattering. Hydrogen's zero-point motion is large, and its effect on the force constants is left out. In our test, r²SCAN gave LiH 1.5 times its measured conductivity, and NaH 3 times a pressed pellet's.", "In its harmonic spectrum, by frozen waves, a mode at Γ or on the zone's boundary is too soft, beside the calculation's noise, to be sure of its frequency or that it's real.", "The remaining notes are on the crystal's structure and ground state.", "The magnetic order is undecided, since the lowest states are too close to rank with confidence.", "The gap depends on the order: in r²SCAN+U and on the same k-points, another state, with opposed spins and no net moment, has a gap that is 0.08 eV wider."]}, "run_times": {"this_property": ["Drawing of randomly displaced supercells: 3 s on 4 vCPUs (AMD EPYC).", "r²SCAN+U single point, 74 runs (spin-polarised): from 10 s (80 atoms, 4 k-points) to 30 s (100 atoms, 2×2×2 k-mesh) on 16 vCPUs (AMD EPYC), summing to 22 min.", "PBEsol+U single point (20 atoms, 48 k-points, spin-polarised): 13 s on 4 vCPUs (AMD EPYC).", "PBEsol+U single point (20 atoms, 192 k-points, spin-polarised): 13 s on 16 vCPUs (AMD EPYC).", "PBEsol+U relaxation (20 atoms, 48 k-points, spin-polarised, 7 steps): 12 s on 16 vCPUs (AMD EPYC).", "PBEsol+U single point with band energies, 3 runs (20 atoms, 192 k-points, spin-polarised): from 14 s (bands at 80 k-points) to 17 s (bands at 56 k-points) on 16 vCPUs (AMD EPYC), summing to 45 s.", "PBEsol+U DFPT permittivity and Born charges with their ground state (20 atoms, 48 k-points, further k-points of its own for the field's response, spin-polarised): 29 s on 16 vCPUs (AMD EPYC).", "phono3py and FourPhonon, phonon Boltzmann transport with three-phonon scattering and randomly sampled four-phonon processes, after a fit of force constants to given forces (20 atoms, 350 three-phonon q-points): 4.7 min on 16 vCPUs (AMD EPYC).", "Together these used 7.7 vCPU-hours."]}}